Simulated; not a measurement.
{"material": "amorphous Al₅₉Hf₄₁ oxide", "family": "amorphous high-κ oxides", "design": {"base": "Hf", "second": "Al", "second_percent": 59, "third": null, "third_percent": 0, "fourth": null, "fourth_percent": 0, "nitrogen": 0}, "nominal_atomic_percent": {"Al": 21.81, "Hf": 15.16, "O": 63.03}, "method": "One cell of this glass, which learned potentials quenched from the melt and DFT then relaxed. One cell's values scatter about the glass's. Springs kept the hot anions from pairing. So fast a quench leaves more disorder than a real glass has, and the composition may really crystallise or unmix. VASP then calculated the cells in r²SCAN+rVV10 at one k-point, without spin. A cell counts as relaxed if no force is over 0.15 eV/Å. A learned potential proposes how the ions follow a strain or a field, and directions in which it slides are pinned. That can leave one cell's modulus a fifth too high. The moduli are Voigt's averages, an upper bound. Neighbours are counted within 1.32 times the cation's usual distance to its three nearest anions, and their means are over the cations. The mean bond length averages each kind of bond's median. The formation energy is from the elements' crystals and molecules, whose runs had their own cutoff and k-meshes, with no correction. The electrons' responses are plain r²SCAN's. The spectrum is of independent electrons on a finer mesh, with the empty bands raised by HSE06's shift. Tauc's line is fitted where α is 30,000 to 200,000 per cm, and no gap is given where it ends well below the cells' lowest transitions. The index is at 633 nm, from ε∞ in a finite field, with that spectrum's dispersion.", "check_against_measurements": {"summary": "Against measurements on dense films and bulk glasses of oxides and oxynitrides, this method's mean error, and its root-mean-square error in a change, were: density 1% low and 5% (45 cases); Young's modulus 18% low and 21% (29 cases); index 1% high and 3% (34 cases); dielectric constant κ 3% low and 37% (76 cases); Tauc gap 13% low and 23% (31 cases, and 1 with no value). Over amorphous materials of all sorts, they were 1% high and 2% for 50 bond lengths, and 1% high and 13% for 53 coordination numbers. No formation energy or thermal conductivity was compared.", "properties": {"density": {"bar": "met", "least_change_taken_as_resolved": "12%"}, "Young's modulus": {"bar": "missed, with an error in a change of 21% (23% among films), against a bar of 11% and 64% for predicting no change", "least_change_taken_as_resolved": "26%"}, "refractive index": {"bar": "missed, with an error in a change of 4.1% among films, against a bar of 3.5% and 19% for predicting no change", "least_change_taken_as_resolved": "7%"}, "dielectric constant κ": {"bar": "missed, with an error in a change of 37% (45% among films), against a bar of 15% and 90% for predicting no change", "least_change_taken_as_resolved": "57%"}, "Tauc gap": {"bar": "missed, with an error in a change of 23%, against a bar of 9% and 39% for predicting no change", "least_change_taken_as_resolved": "26%"}, "mean bond length": {"bar": "missed, with an error in a change of 2.7% among films, against a bar of 2% and 22% for predicting no change", "least_change_taken_as_resolved": "4%"}, "mean coordination number": {"bar": "missed, with an error in a change of 13% (15% among films), against a bar of 10% and 69% for predicting no change", "least_change_taken_as_resolved": "17%"}}}, "atoms_in_the_cell": {"Al": 22, "Hf": 15, "O": 63}, "density_g_per_cm3": 6.34, "youngs_modulus_gpa": 152.077, "mean_coordination": 5.378, "mean_bond_length_angstrom": 1.957, "formation_energy_ev_per_atom": -3.434, "bulk_modulus_gpa": 137.984, "shear_modulus_gpa": 57.766, "failures": [], "structure_from_the_learned_potential": {"cubic_cell_side_angstrom": 10.415, "positions_angstrom": {"Al": [[7.522, 9.445, 8.465], [6.567, 3.85, 6.075], [0.742, 2.93, 7.91], [5.573, 6.346, 4.119], [8.201, 1.827, 6.946], [4.753, 9.355, 6.953], [5.782, 4.193, 2.072], [3.137, 5.089, 3.803], [8.328, 4.424, 3.61], [7.22, 1.61, 3.667], [2.299, 2.135, 3.96], [4.996, 9.04, 0.067], [2.414, 8.428, 8.268], [4.535, 1.342, 1.936], [5.084, 1.233, 5.471], [2.538, 7.39, 5.202], [9.91, 0.537, 3.926], [4.928, 5.625, 9.972], [2.007, 0.099, 5.573], [3.308, 3.362, 6.326], [2.111, 5.113, 8.615], [4.55, 6.11, 6.931]], "Hf": [[2.46, 3.217, 0.713], [10.369, 8.193, 4.265], [0.864, 10.058, 0.759], [5.694, 9.214, 3.446], [7.991, 9.977, 1.207], [3.227, 0.851, 8.659], [7.451, 7.245, 6.508], [8.98, 2.665, 1.281], [7.974, 6.626, 1.628], [10.182, 7.48, 9.476], [2.928, 7.162, 1.582], [0.483, 5.323, 2.254], [7.457, 4.915, 9.036], [6.433, 2.069, 9.444], [9.954, 5.352, 5.959]], "O": [[3.435, 4.822, 7.392], [3.82, 6.16, 5.161], [9.019, 1.918, 3.306], [7.502, 10.307, 3.171], [1.585, 6.832, 8.509], [7.111, 3.237, 2.803], [7.217, 3.214, 7.604], [9.444, 8.725, 0.445], [4.473, 7.326, 0.251], [2.495, 4.687, 2.162], [10.41, 9.775, 2.692], [4.843, 0.747, 7.309], [9.554, 9.738, 5.141], [9.872, 2.095, 7.183], [0.949, 1.23, 4.624], [3.911, 9.273, 9.015], [8.945, 7.06, 5.288], [6.309, 5.404, 0.787], [5.709, 6.237, 8.429], [2.385, 2.316, 7.463], [4.906, 10.018, 1.591], [8.644, 6.235, 10.104], [2.779, 1.717, 2.338], [1.034, 6.569, 0.717], [10.166, 4.696, 4.078], [8.484, 5.665, 7.449], [4.663, 1.296, 9.955], [0.548, 3.291, 1.506], [9.669, 7.038, 2.696], [5.652, 3.903, 9.381], [4.893, 9.801, 5.233], [4.649, 3.04, 1.372], [6.365, 8.781, 7.333], [6.704, 9.389, 10.021], [1.311, 3.678, 9.435], [6.069, 5.616, 5.998], [2.282, 9.959, 7.225], [3.26, 5.039, 10.1], [5.402, 1.25, 3.548], [2.497, 3.729, 4.738], [7.656, 0.755, 8.26], [4.829, 4.877, 3.36], [1.948, 8.982, 4.718], [4.531, 7.544, 3.028], [6.398, 7.795, 4.808], [7.101, 1.592, 5.49], [3.275, 1.323, 5.197], [9.632, 0.872, 0.664], [4.996, 3.072, 5.864], [0.924, 6.877, 5.734], [1.11, 9.081, 9.398], [0.827, 4.56, 7.234], [7.158, 1.418, 0.841], [8.251, 3.322, 9.935], [2.0, 6.594, 3.459], [1.979, 1.198, 10.255], [7.147, 5.772, 3.298], [6.983, 8.277, 1.92], [2.387, 8.963, 1.477], [8.133, 4.095, 5.313], [3.659, 7.798, 6.928], [8.943, 4.691, 1.874], [8.77, 8.255, 8.096]]}}, "structure_relaxed_by_dft": {"cubic_cell_side_angstrom": 10.387, "positions_angstrom": {"Al": [[7.526, 9.412, 8.446], [6.546, 3.861, 6.06], [0.73, 2.907, 7.9], [5.559, 6.343, 4.115], [8.168, 1.81, 6.92], [4.732, 9.359, 6.989], [5.773, 4.199, 2.072], [3.128, 5.092, 3.791], [8.314, 4.418, 3.603], [7.184, 1.605, 3.646], [2.32, 2.129, 3.911], [5.004, 8.978, 0.067], [2.414, 8.392, 8.241], [4.566, 1.33, 1.807], [5.093, 1.246, 5.469], [2.534, 7.383, 5.217], [9.881, 0.535, 3.92], [4.906, 5.575, 9.935], [2.025, 0.108, 5.545], [3.292, 3.323, 6.287], [2.103, 5.075, 8.576], [4.536, 6.092, 6.908]], "Hf": [[2.454, 3.211, 0.713], [10.344, 8.162, 4.256], [0.84, 10.029, 0.741], [5.668, 9.219, 3.452], [7.972, 9.949, 1.223], [3.203, 0.841, 8.669], [7.436, 7.244, 6.489], [8.954, 2.663, 1.286], [7.952, 6.608, 1.618], [10.174, 7.437, 9.45], [2.923, 7.163, 1.596], [0.486, 5.318, 2.249], [7.43, 4.895, 9.013], [6.398, 2.04, 9.412], [9.919, 5.328, 5.948]], "O": [[3.431, 4.791, 7.355], [3.805, 6.155, 5.143], [8.986, 1.911, 3.294], [7.49, 10.272, 3.187], [1.597, 6.8, 8.486], [7.092, 3.238, 2.804], [7.189, 3.199, 7.581], [9.426, 8.709, 0.416], [4.452, 7.278, 0.241], [2.501, 4.715, 2.137], [10.34, 9.749, 2.671], [4.868, 0.802, 7.363], [9.548, 9.718, 5.149], [9.84, 2.082, 7.149], [0.971, 1.217, 4.571], [3.925, 9.241, 8.985], [8.922, 7.027, 5.256], [6.293, 5.388, 0.774], [5.697, 6.205, 8.402], [2.383, 2.305, 7.469], [4.903, 9.943, 1.583], [8.626, 6.209, 10.071], [2.8, 1.696, 2.292], [1.02, 6.563, 0.701], [10.131, 4.691, 4.064], [8.461, 5.644, 7.428], [4.606, 1.287, 10.049], [0.556, 3.279, 1.538], [9.645, 7.028, 2.677], [5.619, 3.872, 9.346], [4.877, 9.803, 5.263], [4.632, 3.078, 1.374], [6.348, 8.769, 7.326], [6.702, 9.35, 9.997], [1.267, 3.671, 9.424], [6.056, 5.616, 5.974], [2.331, 9.934, 7.195], [3.245, 4.99, 10.047], [5.381, 1.226, 3.501], [2.488, 3.723, 4.703], [7.652, 0.751, 8.251], [4.818, 4.882, 3.351], [1.959, 8.966, 4.695], [4.507, 7.531, 3.024], [6.381, 7.796, 4.797], [7.066, 1.567, 5.473], [3.277, 1.362, 5.206], [9.589, 0.879, 0.655], [4.991, 3.078, 5.833], [0.92, 6.869, 5.742], [1.119, 9.063, 9.348], [0.84, 4.531, 7.204], [7.093, 1.397, 0.876], [8.177, 3.28, 9.921], [1.964, 6.592, 3.454], [1.928, 1.203, 10.212], [7.132, 5.765, 3.292], [6.96, 8.254, 1.932], [2.372, 8.962, 1.471], [8.114, 4.078, 5.303], [3.653, 7.77, 6.919], [8.915, 4.684, 1.859], [8.761, 8.225, 8.056]]}}, "run_times": ["melt and quench on the learned potential PET-MAD-S 1.6, 4 runs (100 atoms): 6,745 to 7,017 s each on 4 vCPUs (AMD EPYC).", "r²SCAN+rVV10 relaxation in VASP, 6 runs (100 to 103 atoms): 227 to 526 s each on 16 vCPUs (AMD EPYC, Intel Xeon).", "r²SCAN response to a field in VASP, 4 runs (100 to 103 atoms): 585 to 1,465 s each on 16 vCPUs (AMD EPYC, Intel Xeon).", "r²SCAN+rVV10 force constants in VASP, 4 runs (100 to 103 atoms): 423 to 806 s each on 16 vCPUs (AMD EPYC, Intel Xeon).", "r²SCAN+rVV10 elastic constants in VASP, 6 runs (100 to 103 atoms): 654 to 1,284 s each on 16 vCPUs (AMD EPYC, Intel Xeon).", "HSE06 levels in VASP, 4 runs (100 to 103 atoms): 117 to 216 s each on 16 vCPUs (AMD EPYC, Intel Xeon).", "r²SCAN optical spectrum in VASP, 4 runs (100 to 103 atoms): 403 to 1,046 s each on 16 vCPUs (AMD EPYC).", "melt and quench on the learned potential PET-MAD-S 1.6 (with VASP's single points, to correct its pressure), 2 runs (100 to 103 atoms): 5,061 to 6,889 s each on 4 vCPUs (AMD EPYC, Intel Xeon)."]}